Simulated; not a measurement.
{"formula": "TlCaLaCl6", "space_group": "P-31c", "property": "relaxed structure and formation energy", "method": {"name": "r²SCAN+rVV10", "program": "our DFT code"}, "notes": ["A learned potential took the relaxation's first steps, and DFT finished it. No distortion of lower symmetry was looked for, except any that an order of spins or orbitals brings, so the crystal may be unstable against one.", "The values with spin–orbit coupling rest on a further run, with no atom moved. All the others leave it out. In our tests on six compounds, our DFT code and VASP differed by 0.01 eV per atom on average in the coupling's effect on the formation energy.", "The hull is built from a list of measured and predicted phases of these elements, in the same method. Most of those were relaxed by a learned potential and then loosely by DFT, which in a few left the potential's cell as it was.", "Without spin–orbit coupling, which lowers free atoms of Tl, Pb, Bi and Po, the cohesive energy is too high.", "Our list of phases has no other structure of this formula, so none was compared.", "Without spin–orbit coupling, the gap in r²SCAN+rVV10 of a halide of Tl or Pb is typically about 10% too narrow.", "With spin–orbit coupling a gap in r²SCAN+rVV10 is usually too narrow, so it needn't be nearer the real one than the gap without."], "values": {"formation_energy_eV_per_atom": -2.409, "energy_above_hull_meV_per_atom": 84, "cohesive_energy_eV_per_atom": 4.26, "band_gap_eV": 4.25, "gap_is_direct": true, "least_direct_gap_eV": 4.25, "density_g_per_cm3": 3.37, "volume_Å3_per_atom": 32.59, "magnetic_order": "none", "formation_energy_with_spin_orbit_eV_per_atom": -2.389, "band_gap_with_spin_orbit_eV": 4.15, "least_direct_gap_with_spin_orbit_eV": 4.15, "dimensions_of_bonding": 3, "is_polar": false, "nearest_neighbours_Å": {"Ca–Cl": 2.73, "La–Cl": 2.79, "Tl–Cl": 3.17}, "neighbours": {"Tl": "6 Cl at 3.17 Å [TlCl₆ octahedron, angles 85 to 95°]", "Ca": "6 Cl at 2.73 Å [CaCl₆ octahedron, angles 82 to 95°]", "La": "6 Cl at 2.79 Å [LaCl₆ octahedron, angles 80 to 95°]", "Cl": "1 Ca at 2.73 Å, 1 La at 2.79 Å and 1 Tl at 3.17 Å"}, "lowest_mixture_of_other_formulas": [{"formula": "TlCaCl3", "space_group": "Cmcm", "share_of_atoms": 0.556, "formation_energy_eV_per_atom": -2.191, "structure_is_from": "the Materials Project"}, {"formula": "LaCl3", "space_group": "P6_3/m", "share_of_atoms": 0.444, "formation_energy_eV_per_atom": -2.871, "structure_is_from": "the Materials Project"}], "energy_above_that_mixture_meV_per_atom": 84}, "structure": {"cell": {"a": 7.274, "c": 12.802}, "sites": [["Tl", "2b", 0, 0, 0], ["Ca", "2c", "1/3", "2/3", 0.25], ["La", "2d", "2/3", "1/3", 0.25], ["Cl", "12i", 0.0069, 0.3742, 0.1307]], "relaxed_in": "r²SCAN+rVV10", "before_relaxation": {"source": "a calculated one from the Alexandria database", "space_group": "P-31c", "cell": {"a": 7.332, "c": 13.633}, "sites": [["Tl", "2b", 0, 0, 0], ["Ca", "2c", "1/3", "2/3", 0.25], ["La", "2d", "2/3", "1/3", 0.25], ["Cl", "12i", 0.0043, 0.3714, 0.1377]]}}, "notes_on_the_results": {"notes": ["Through its 6 Cl, Tl shares corners with 6 Ca and 6 La. Through its 6 Cl, Ca shares edges with 3 La, and corners with 6 Tl. Through its 6 Cl, La shares edges with 3 Ca, and corners with 6 Tl.", "The formation energy is relative to hcp Tl, fcc Ca, double hcp La and Cl₂ molecules.", "No moments survive from a start with parallel spins.", "The band gap is direct, at Γ."], "on_the_method": {"known_error": "On compounds with a large volume per atom in our tests, it missed measured formation enthalpies by 0.06 eV per atom and volumes by 1.7% on average. Its competing phases and elements may have used any of our builds. Put on one zero, their energies agreed within 0.13 meV per atom in nine of ten, but about one magnetic run in fifty ended in another state."}}, "run_times": {"relaxation_and_ground_state": ["The learned potential PET-MAD, first guess at the structure, which DFT may not use (18 atoms): 10 s on 4 vCPUs (AMD EPYC).", "Our DFT code, r²SCAN+rVV10 single point (18 atoms, 32 k-points, spin-polarised): 12 s on 16 vCPUs (Intel Xeon).", "Our DFT code, r²SCAN+rVV10 single point (18 atoms, 12 k-points): 11 s on 4 vCPUs (Intel Xeon).", "Our DFT code, r²SCAN+rVV10 relaxation, 3 runs (18 atoms): from 5 s (32 k-points, 2 steps) to 21 s (32 k-points, 7 steps) on 16 vCPUs, summing to 45 s.", "Our DFT code, r²SCAN+rVV10 single point with band energies, 2 runs (18 atoms, 32 k-points): 5 s (bands at 9 k-points) and 9 s (bands at 24 k-points) on 16 vCPUs (AMD EPYC).", "Our DFT code, r²SCAN+rVV10+SOC single point with band energies, 2 runs (18 atoms, 12 k-points): 12 s (with a search for the band edges over many further k-points) and 27 s (bands at 6 k-points) on 16 vCPUs.", "Together these used 31 vCPU-minutes."]}}